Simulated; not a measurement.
{"formula": "KAgMgCl4", "space_group": "P2_1/m", "property": "spin–orbit splittings at the band edges", "method": {"name": "r²SCAN with spin–orbit coupling", "program": "dft", "known_error": "In our tests on 11 semiconductors with no atom heavier than tellurium, r²SCAN's split-off energies were typically 5% under the measured ones (in Carrier and Wei, arXiv:cond-mat/0403409), while its gaps are usually too narrow, and its spin splittings have had only one test against measurement (Sakano et al., arXiv:1205.3005)."}, "notes": ["The bands, and so the gap, were made self-consistent with spin–orbit coupling, with no atom moved.", "The crystal has an inversion, which with time reversal keeps every level twofold, so no band's spins are split.", "Coordinates of k are in the reciprocal axes of the conventional cell.", "The remaining notes are on the crystal's structure and ground state.", "r²SCAN+rVV10 puts Cu's and Ag's filled d levels too high, so such a compound's gap is typically 1 to 2 eV too narrow, and can close."], "values": {"r²SCAN_gap_without_the_coupling_eV": 3.85, "r²SCAN_gap_with_the_coupling_eV": 3.81, "valence_top_at": "zone-boundary point k = (0, 0, 0.5)", "conduction_bottom_at": "Γ", "valence_spin_splitting_meV": 0, "valence_spin_splitting_coefficient_α_eV_Å": 0, "conduction_spin_splitting_meV": 0, "conduction_spin_splitting_coefficient_α_eV_Å": 0}, "structure": {"cell": {"a": 6.488, "b": 6.881, "c": 8.281, "beta": 105.14}, "sites": [["K", "2e", 0.2342, 0.25, 0.0521], ["Ag", "2e", 0.2127, 0.25, 0.5554], ["Mg", "2e", 0.7644, 0.25, 0.6672], ["Cl", "2e", 0.5194, 0.25, 0.4086], ["Cl", "2e", 0.5972, 0.25, 0.8809], ["Cl", "4f", 0.0175, -0.002, 0.7209]], "relaxed_in": "r²SCAN+rVV10", "starting_structure": "a calculated one from the Alexandria database"}, "ground_state": {"method": "r²SCAN+rVV10", "program": "dft", "energy_above_hull_meV_per_atom": 88, "magnetic_order": "none"}, "notes_on_the_results": {"notes": ["Without the coupling, neither edge is a threefold level that lies clear of the other bands, so no split-off energy is given."]}, "run_times": {"this_property": ["r²SCAN single point (14 atoms, 30 k-points): 11 s on 4 vCPUs (Intel Xeon).", "r²SCAN single point (14 atoms, 120 k-points): 10 s on 16 vCPUs (Intel Xeon).", "r²SCAN single point with band energies, 2 runs (14 atoms, 30 k-points): 7 s (bands at 36 k-points) and 10 s (bands at 85 k-points) on 16 vCPUs (Intel Xeon).", "r²SCAN+SOC single point with band energies (14 atoms, 30 k-points, with a search for the band edges over many further k-points): 30 s on 16 vCPUs (Intel Xeon).", "Together these used 16 vCPU-minutes."]}}